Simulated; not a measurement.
{"formula": "Ag2Ga2TeS3", "space_group": "C2", "property": "Raman spectrum", "method": {"name": "harmonic modes at Γ, from force constants, Born charges and Raman tensors by perturbation theory in r²SCAN, with Placzek's formula for a powder's areas at 532 nm and 300 K, off resonance", "program": "The DFT code, with our own scripts for the modes, their symmetries and their areas", "known_error": "In our tests on 40 insulators, half of 110 measured Raman lines were met within 1.4%, and nine in ten within 7%; the line of largest area was the one that is measured strongest in 8 of 10 crystals (whose spectra we took from memory), and no efficiency was set against a measured one."}, "notes": ["Strongest means of largest area. Widths aren't calculated, and a narrow line may stand taller.", "Only a few kinds of bond are examined in naming a mode's motion, so it may also stretch others.", "The values leave out spin–orbit coupling.", "The remaining notes are on the crystal's structure and ground state.", "r²SCAN puts Cu's and Ag's filled d levels too high, so such a compound's gap is typically 0.6 to 1.1 eV too narrow, and can close."], "caution": "Some of these results are doubtful; see the notes after them.", "values": {"lines_allowed_by_symmetry": 21, "strongest_line_cm-1": 285, "strongest_line_percent_of_area": 27, "strongest_line_efficiency_1e-9_per_cm_per_sr": 1700, "total_efficiency_1e-9_per_cm_per_sr": 6400, "lines": [{"frequency_cm-1": 24, "symmetry": "B", "area_percent_of_strongest": null, "kinetic_energy_and_motion": "Ag 74%"}, {"frequency_cm-1": 38, "symmetry": "A", "area_percent_of_strongest": null, "kinetic_energy_and_motion": "Ag 77%"}, {"frequency_cm-1": 56, "symmetry": "A", "area_percent_of_strongest": 7, "kinetic_energy_and_motion": "Ag 89%"}, {"frequency_cm-1": 61, "symmetry": "B", "area_percent_of_strongest": 16, "kinetic_energy_and_motion": "Ag 53%, Ga 30%"}, {"frequency_cm-1": 85, "symmetry": "B", "area_percent_of_strongest": 1, "kinetic_energy_and_motion": "Ag 39%, Ga 36%, Te 18%"}, {"frequency_cm-1": 89, "symmetry": "A", "area_percent_of_strongest": 5, "kinetic_energy_and_motion": "Ag 50%, Ga 38%"}, {"frequency_cm-1": 124, "symmetry": "A", "area_percent_of_strongest": 5, "kinetic_energy_and_motion": "Ga 36%, Te 35%, Ag 25%"}, {"frequency_cm-1": 131, "symmetry": "B", "area_percent_of_strongest": 12, "kinetic_energy_and_motion": "Te 65%, Ag 29%"}, {"frequency_cm-1": 148, "symmetry": "B", "area_percent_of_strongest": 9, "kinetic_energy_and_motion": "Ga 56%, Ag 21%, S 20%"}, {"frequency_cm-1": 173, "symmetry": "A", "area_percent_of_strongest": 21, "kinetic_energy_and_motion": "Ga 62%, S 20%"}, {"frequency_cm-1": 201, "symmetry": "A", "area_percent_of_strongest": 31, "kinetic_energy_and_motion": "S 79%"}, {"frequency_cm-1": 202, "symmetry": "B", "area_percent_of_strongest": 25, "kinetic_energy_and_motion": "S 41%, Ga 37%, Te 19%"}, {"frequency_cm-1": 207, "symmetry": "A", "area_percent_of_strongest": 77, "kinetic_energy_and_motion": "Ga 63%, Te 19%, S 17%"}, {"frequency_cm-1": 211, "symmetry": "B", "area_percent_of_strongest": 30, "kinetic_energy_and_motion": "S 49%, Te 28%, Ga 20%"}, {"frequency_cm-1": 232, "symmetry": "B", "area_percent_of_strongest": 13, "kinetic_energy_and_motion": "S 95%"}, {"frequency_cm-1": 285, "symmetry": "A", "area_percent_of_strongest": 100, "kinetic_energy_and_motion": "S 83%, Ga 17%"}, {"frequency_cm-1": 304, "symmetry": "B", "area_percent_of_strongest": 3, "kinetic_energy_and_motion": "S 64%, Ga 35%; stretches Ga–S"}, {"frequency_cm-1": 313, "symmetry": "A", "area_percent_of_strongest": 5, "kinetic_energy_and_motion": "S 72%, Ga 27%; stretches Ga–S"}, {"frequency_cm-1": 337, "symmetry": "A", "area_percent_of_strongest": 5, "kinetic_energy_and_motion": "S 82%, Ga 18%; stretches Ga–S"}, {"frequency_cm-1": 338, "symmetry": "B", "area_percent_of_strongest": 6, "kinetic_energy_and_motion": "S 91%; stretches Ga–S"}, {"frequency_cm-1": 343, "symmetry": "B", "area_percent_of_strongest": 1, "kinetic_energy_and_motion": "S 83%, Ga 16%; stretches Ga–S"}], "optical_modes_by_where_symmetry_allows_them": {"Raman and infrared": "10A + 11B"}, "mean_electronic_permittivity": 7.09}, "structure": {"cell": {"a": 12.124, "b": 5.797, "c": 6.044, "beta": 117.53}, "sites": [["Ag", "4c", 0.143, 0, 0.8735], ["Ga", "4c", 0.1292, 0.4557, 0.3928], ["Te", "2a", 0, 0.703, 0], ["S", "2b", 0, 0.2462, 0.5], ["S", "4c", 0.2492, 0.7123, 0.7033]], "relaxed_in": "r²SCAN", "starting_structure": "a calculated one, made by putting other elements into a structure from the Materials Project or the Crystallography Open Database and relaxing it with the learned potential PET-OMat"}, "ground_state": {"method": "r²SCAN", "program": "dft", "energy_above_hull_meV_per_atom": 25, "magnetic_order": "none"}, "notes_on_the_results": {"notes": ["Its lines under 50 cm⁻¹ aren't counted among the strongest, in the shares or in the efficiencies. They lie close to the laser's own line, and their areas go nearly as the inverse square of an unsure frequency. As calculated, and in percent of the strongest line above 50 cm⁻¹, those areas are 12 at 24 and 3 at 38 cm⁻¹.", "The line at 207 cm⁻¹ is 77% as strong as the strongest, so the calculation's error could make them change places.", "In the vibration at 285 cm⁻¹, with the largest move of an atom taken as 0.1 Å, the first-order changes of length include +0.04 to +0.08 Å for Ga–S (2.30 to 2.31 Å long), −0.07 to −0.05 Å for Ag–S (2.55 to 2.59 Å long, and changing most at 2.58) and −0.04 Å for Ga–Te (2.59 Å long).", "For the three strongest lines above 50 cm⁻¹, the sites with at least 15% of the kinetic energy are: S2 (57%), S1 (26%) and Ga (17%) in the A line at 285 cm⁻¹; Ga (63%) and Te (19%) in the A line at 207 cm⁻¹; S2 (79%) in the A line at 201 cm⁻¹. An element's sites are numbered in the structure's order.", "With a least direct gap of only 1.33 eV in r²SCAN, the Raman strengths are rough, and in our test a gap of 1.2 eV gave ZnO the wrong strongest line. They grow fast as a gap narrows, so any error in the gap shows in them, and a laser of 2.33 eV that is near the real gap, or above it, gives other strengths, by resonance.", "Polar modes are given at their transverse frequencies, with only the Raman area that is scattered within about 15 cm⁻¹ of those. Their longitudinal and oblique waves scatter at other frequencies, up to 371 cm⁻¹, and are left out of the lines, the total and the shares.", "A separate calculation of its harmonic spectrum, by frozen waves, found no imaginary mode at its own wavevectors."]}, "run_times": {"this_property": ["r²SCAN DFPT Γ-point phonons, permittivity and Born charges with their ground state (8 atoms, 120 k-points, 8×8×8 k-mesh for the density and further k-points of its own for the field's response): 99 s on 16 vCPUs (AMD EPYC).", "r²SCAN DFPT Raman tensors and χ⁽²⁾ with their ground state (8 atoms, 4×4×4 k-mesh, 9×9×9 k-mesh for the density and further k-points of its own for the field's response): 14 min on 16 vCPUs (AMD EPYC).", "Together these used 4.2 vCPU-hours."]}}